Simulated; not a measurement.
{"formula": "Na2SiO3", "space_group": "Cmc2_1", "property": "the cohesive energy, and the share of it that comes from correlation", "method": {"name": "AFQMC on cohesion, starting from the crystal as relaxed in r²SCAN", "program": "Our DFT code; VASP 6.6.1", "as_run": ["Our DFT code calculated the energy by auxiliary-field quantum Monte Carlo (AFQMC) for the structure that r²SCAN relaxed, in a supercell of 12 atoms at one k-point, with a basis made from PBEsol's orbitals. VASP carried it to the infinite crystal by the random-phase approximation (RPA) on Hartree–Fock orbitals."], "by_quantity": ["cohesive energy: AFQMC"], "in_general": "Auxiliary-field quantum Monte Carlo (AFQMC), without a constraint, in a supercell of up to 168 electrons, carried to the infinite crystal by Hartree–Fock and the random-phase approximation (RPA). It leaves out vibrations and spin–orbit coupling. Our DFT code does the random walk, with harder atomic datasets than a ground state's, at their own cutoff. VASP gives Hartree–Fock and the RPA. Our own scripts choose the supercells, extrapolate in the basis and the k-mesh, and add the parts.", "caveats": ["The error is judged from tests against measurements, the walk's noise and the supercell's shape."]}, "notes": ["Our DFT code calculated the energy by auxiliary-field quantum Monte Carlo (AFQMC) for the structure that r²SCAN relaxed, in a supercell of 12 atoms at one k-point, with a basis made from PBEsol's orbitals. VASP carried it to the infinite crystal by the random-phase approximation (RPA) on Hartree–Fock orbitals."], "caution": "Some of these results are doubtful; see the notes after them.", "structure": {"cell": {"a": 10.514, "b": 6.064, "c": 4.795}, "sites": [["Na", "8b", 0.1654, 0.1616, 0], ["Si", "4a", 0, 0.3418, 0.4611], ["O", "4a", 0, 0.4138, 0.1223], ["O", "8b", 0.1299, 0.2116, 0.5179]], "relaxed_in": "r²SCAN", "starting_structure": "a measured one from the Crystallography Open Database"}, "values": {"cohesive_energy_by_AFQMC_in_eV_per_atom": 5.13, "correction_by_AFQMC_to_the_cohesive_energy_in_eV_per_atom": 0.02, "share_of_the_cohesive_energy_that_comes_from_correlation_in_%": 32}, "notes_on_the_results": {"notes": ["Cohesive energy by AFQMC: 5.13 ± 0.08 eV per atom, from free atoms that are calculated in the same way, without zero-point motion.", "r²SCAN itself gives 5.11 eV per atom, so the correction by AFQMC is 0.02 ± 0.08.", "That correction is no more than its error, so it doesn't settle whether the two methods disagree.", "On the same structure, Hartree–Fock gives 3.51 eV per atom, and with the RPA's correlation on its orbitals it gives 4.82. The walk adds 0.31 to that, since at a complete basis the RPA overstates the free atoms' correlation more than the crystal's. So correlation gives 32 ± 1% of the cohesive energy.", "The error is judged from tests against measurements, the walk's noise and the supercell's shape. Much of it cancels between two forms of one formula, whose corrections have differed by about 0.02 eV per atom in our runs. The walk had 234 orbitals, and was carried to a complete basis by walking with more for each electron in the same cell. The last part of that way is by a rule that we fitted on smaller crystals and free atoms. It adds 0.35 eV per atom to the walk's correction of the crystal's energy by the RPA, which the free atoms' calculated part largely cancels."], "on_the_method": {"uncertainty_of_the_calculation": {"cohesive energy": "0.08 eV per atom"}}}, "run_times": {"this_calculation": ["Our DFT code, PBEsol ground state (12 atoms, 3×3×3 k-mesh): 5 s on 4 vCPUs (Intel Xeon).", "Our DFT code, free-projection AFQMC energy with its PBEsol orbitals, 2 runs (12 atoms, 1 k-point, 72 correlated electrons): 11 min (234 orbitals, statistical error of 0.7 meV per atom) and 39 min (432 orbitals, statistical error of 0.6 meV per atom) on 32 vCPUs (AMD EPYC)."]}}